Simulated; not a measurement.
{"title": "Selective deposition: a molecule's loss from a full layer of PhSH [benzenethiol] on amorphous Si₃N₄ with 4.3 NH₂ and 4.3 NH per nm², by H₂ [hydrogen]", "notation": "A star marks what is bound to the surface. Where an atom or a bond is called the face's, it may be the layer's.", "scope": "Only a few sorts of loss were searched, and “the by-product” is whatever leaves the layer. No other isomer of what leaves was searched.", "series": [{"series": "Selective deposition: a molecule's loss from a layer of PhSH [benzenethiol] on each surface, by H₂ [hydrogen]", "what_changes": "the surface"}, {"series": "Selective deposition: a molecule's loss from a layer of each inhibitor on amorphous Si₃N₄ with 4.3 NH₂ and 4.3 NH per nm², by H₂ [hydrogen]", "what_changes": "the inhibitor"}, {"series": "Selective deposition: a molecule's loss from a layer of PhSH [benzenethiol] on amorphous Si₃N₄ with 4.3 NH₂ and 4.3 NH per nm², by each co-reactant", "what_changes": "the co-reactant"}], "method": {"slab": "The slab was cut from a glass that learned NEP potentials quenched from the melt, and that r²SCAN+rVV10 relaxed to zero stress. Its lower part is held, and the cut bonds there are capped with H. The learned PET-MAD-S 1.6 annealed both the glass and the slab's top, and r²SCAN+rVV10 then chose among several forms. It carries a layer of C₆H₅S from PhSH, held by S–Si bonds, in place of some of the face's NH₂ (PhSH + NH₂* → C₆H₅S* + NH₃), with 4 in the cell, or 3.4 per nm². Learned potentials proposed that packing, and it's full by our own criterion. For each sort of loss up to three molecules were tried, from the half that the potential finds better held (or the nearest pairs, for a disulfide), and the easiest is given. A weaker one may go sooner, and the last ones later. For this record DFT relaxed all but the 39 held atoms of the slab's 141 (Si₃₁C₂₄H₄₀N₄₂S₄), in a periodic cell of 10.73 by 10.87 Å at 87° (1.16 nm²) that is 30 Å high.", "dft": "Plane-wave PAW DFT, with a cutoff of 510 eV (around which the plane waves fade out), the Γ point alone, Gaussian smearing of 0.01 eV and a dipole correction. Each gas is one molecule in a box, at the same cutoff. Structures were converged on r²SCAN+rVV10's own forces, to 0.03 eV/Å unless a doubt says otherwise, by our optimiser, in which a learned potential only chooses the next point. Each energy is then a single point with a search for lower electronic states, magnetic ones included. The values in HSE06-D3(BJ), optB88-vdW, rev-vdW-DF2 and ωB97M-V are such single points on r²SCAN+rVV10's structures, and not those methods' own minima or saddles.", "search_for_poses": "The bound state is the lowest unreacted one that the searches for reactions met, so only places near the reacting sites were tried.", "search_for_reactions": "The sorts of reaction were chosen by rule, from the molecule's groups and the face's sites. Each was searched with the potential PET-MAD (PET-MAD-S 1.6, learned from r²SCAN without spin), with D3(BJ) added, from many docked starts at a few sites of each kind, by climbing from half-made bonds and by driving them. DFT followed the likeliest paths of the likeliest sorts, going by their tops and by how firmly their products are held. A product is its own path's, and a lower one may lie at another site. A saddle has a negative curvature in DFT, and was followed down on both sides. No barrier was searched for between the gas, the bound state and a path's own start. A lower path, or another reaction altogether, may exist.", "warnings": "The optimiser's points go through the program's interface for dynamics, which can warn of a trajectory's energy whenever the search jumps to an unrelated structure. A real change of electronic state at a given structure shows against its single point, and is then listed as a doubt.", "states": "All of these are r²SCAN+rVV10's, unless a key names another method. An atom's number is its place in the cell, and a bonded neighbour is any atom within about 1.3 times the sum of the covalent radii, which at a saddle can be a mere contact. Energies count from the surface before the step, with any arriving gas far away. An imaginary wavenumber is from DFT's curvature along a direction that the optimiser's model gave, so its size is a lower limit. A slab's gap and edges are those of the whole thin slab at its k-points, surface states and underside included, so they aren't the material's own. Where a molecule has no bound empty level, its LUMO is a state of its box. The dipole is the whole cell's, and is positive where its positive end is on top. Lists of vibrations hold the other atoms still, and so can give a smaller imaginary one. Positions are those of the molecule and the atoms that hold it, with the vacuum along +z."}, "known_errors": ["This method's transition states missed our check against measurements: r²SCAN+rVV10 put 18 of 19, mostly of small molecules on silicon and metals, lower against the gas than experiments do, and was off by 0.38 eV on average (76% of their mean size, or 3.7 decades in a rate at 250 °C), and rev-vdW-DF2 by 0.30 eV (59%). A second check judged r²SCAN+rVV10's mean errors by pass marks that we fixed beforehand. Its measurements are mostly of small molecules, and its desorptions mostly of weakly bound ones, near 200 K. The 55 free-energy barriers to desorption from metals were 22% off, mostly too high, which passes, but is no better than guessing one value for all (rev-vdW-DF2 was 30% off, mostly too low, and misses). Without Au and Ag r²SCAN+rVV10's error is 32%, which would miss. The 31 on bare oxides and graphite were 18% off, which passes (rev-vdW-DF2 was 29% off, and misses). The 20 prefactors of desorption were 1.5 decades off, mostly too high, which only just passes, but is no better than guessing one value for all. The 16 free-energy barriers to a first reaction on metals were 26% off, mostly too low, which misses (rev-vdW-DF2 was 26% off, mostly too low, and misses). The 14 free-energy barriers to a layer's decomposition on metals were 51% off, mostly too high, which misses, and is no better than guessing one value for all (rev-vdW-DF2 was 50% off, and misses). The worst was four times too high, in a perfect layer that left its fragments no free site, and 3 more layers gave no value. The 10 chances that a precursor reacts at a collision were 4.2 decades off, too high in 8, which misses, and is no better than guessing one value for all (rev-vdW-DF2 was 4.0 decades off, too high in 8, and misses). About half of those references are our estimates from the dose that saturates a face, whereas the calculation is for its best site. The 12 chances that H₂ or CH₄ reacts at a collision with a metal were 1.6 decades off, too high in 12, which passes (rev-vdW-DF2 was 1.0 decades off, too high in 10, and passes). The 43 full layers' densities were 27% off, which misses. On metals the outcome was right for 42 of 43 molecules that react on heating, and 18 of 27 that leave whole, which misses. Another 5 of its slowest cases hadn't ended. No rate was checked for a precursor of Mo, Ru or Hf, on a native oxide, or for any precursor on a layer.", "Outside the rates, energies are electronic ones, extrapolated to no smearing, with no zero-point, thermal or entropy terms and no spin–orbit coupling. They hold for this slab and coverage, and the slab's size wasn't varied for this case.", "The layer is one small, perfect patch, and its neighbours' rearranging adds noise to every energy. A molecule beside a gap, a step or an earlier loss may go much sooner. One that has made further bonds to the face or to its neighbours, which this layer leaves out, may go much later.", "These are calculated steps on ideal slabs, and no forecast of whether or where a film grows, even where the methods agree. A rule that we built on such steps called 22 of 50 published cases of selective deposition rightly (44%), where always saying “no selectivity” gets 25.", "The Si₃N₄ slab isn't in its lowest form. The values here count from the slab as it was prepared, unless they say otherwise."], "doubts": ["This is one patch of 1.2 nm² of one glass, whose sites differ from each other and from other patches'. Its top has tetrahedra that share an edge, which may be unusually reactive.", "Some of these results are doubtful; see the notes after them."], "binding": {"value": {"quantity": "adsorption energy, which is negative where it binds. With its sign turned it's the barrier to desorption, if none lies in the way of adsorption", "eV": {"r²SCAN+rVV10": -0.06, "HSE06-D3(BJ)": -0.08, "optB88-vdW": -0.09, "rev-vdW-DF2": -0.07, "ωB97M-V": -0.09}, "agreement": "The slab's 5 methods with dispersion agree on the sign, and span 0.03 eV, about a value near zero."}, "held_by": "no bond or hydrogen bond, going by distances", "shortest_distances_Å": {"its H to the face's C": 2.84}, "states": {"the surface alone": {"bonded_neighbours_Å": {"C119": "C120 1.40, C124 1.40, S118 1.78", "C120": "H125 1.08, C121 1.39, C119 1.40"}, "bader_charges_e": {"C119": -0.14, "C120": -0.02}, "gap_eV": {"r²SCAN+rVV10": 3.53, "HSE06-D3(BJ)": 4.48}, "band_edges_from_the_vacuum_eV": {"r²SCAN+rVV10": {"highest_filled": -5.2, "lowest_empty": -1.67}, "HSE06-D3(BJ)": {"highest_filled": -5.81, "lowest_empty": -1.34}}, "dipole_e_Å": 0.06}, "the free molecule": {"bonded_neighbours_Å": {"H142": "H143 0.74", "H143": "H142 0.74"}, "bader_charges_e": {"H142": 0.0, "H143": 0.0}, "homo_lumo_gap_eV": {"r²SCAN+rVV10": 10.91, "HSE06-D3(BJ)": 11.49}}, "the bound molecule": {"bonded_neighbours_Å": {"C119": "C124 1.40, C120 1.40, S118 1.78", "C120": "H125 1.08, C121 1.39, C119 1.40", "H142": "H143 0.74", "H143": "H142 0.74"}, "bader_charges_e": {"C119": -0.14, "C120": -0.01, "H142": -0.01, "H143": 0.01, "sum over the atoms from the gas": 0.0}, "gap_eV": {"r²SCAN+rVV10": 3.52, "HSE06-D3(BJ)": 4.47}, "dipole_e_Å": 0.05}}, "vibrations": {"method": "r²SCAN+rVV10, harmonic, with imaginary wavenumbers written as negative", "moving_atoms": "H2", "zero_point_energy_less_the_reactants_eV": 0.05, "wavenumbers_per_cm": [4380, 248, 192, 176, 133, 91]}, "positions_Å": "S118 0.39 1.60 15.26; C119 1.33 0.74 16.51; C120 1.89 1.48 17.55; C121 2.43 0.83 18.66; C124 1.29 -0.65 16.60; H125 1.89 2.56 17.51; H142 -1.49 1.79 18.68; H143 -0.81 1.65 18.42"}, "reactions": [{"sort": "the group's replacement by the co-reactant", "equation": "C₆H₅S* + H₂ → PhSH + H*", "reacting_bonds": {"where_the_path's_search_began": "at a Si atom bonded to three N and one S, for the second molecule that was tried", "bonds_to_form": ["H143–S106", "H142–Si64"], "bonds_to_break": ["H142–H143", "S106–Si64"]}, "outcome": "One saddle was found on the path.", "values": [{"quantity": "barrier, from the bound molecule to the highest saddle", "eV": {"r²SCAN+rVV10": 2.21, "HSE06-D3(BJ)": 2.28, "optB88-vdW": 2.21, "rev-vdW-DF2": 2.14, "ωB97M-V": 2.5}, "agreement": "The slab's 5 methods with dispersion span 0.36 eV, or 16% of r²SCAN+rVV10's value."}, {"quantity": "energy of the highest saddle, from the reactants apart", "eV": {"r²SCAN+rVV10": 2.15, "HSE06-D3(BJ)": 2.2, "optB88-vdW": 2.12, "rev-vdW-DF2": 2.07, "ωB97M-V": 2.42}, "agreement": "The slab's 5 methods with dispersion agree on the sign, and span 0.35 eV, or 16% of r²SCAN+rVV10's value."}, {"quantity": "reaction energy with all the products on the surface, from the reactants apart", "eV": {"r²SCAN+rVV10": 0.3, "HSE06-D3(BJ)": 0.33, "optB88-vdW": 0.25, "rev-vdW-DF2": 0.28, "ωB97M-V": 0.27}, "agreement": "The slab's 5 methods with dispersion agree on the sign, and span 0.08 eV, or 27% of r²SCAN+rVV10's value."}, {"quantity": "reaction energy with the by-product in the gas, from the reactants apart", "eV": {"r²SCAN+rVV10": 1.06, "HSE06-D3(BJ)": 1.18, "optB88-vdW": 1.2, "rev-vdW-DF2": 0.97, "ωB97M-V": 1.15}, "agreement": "The slab's 5 methods with dispersion agree on the sign, and span 0.23 eV, or 22% of r²SCAN+rVV10's value."}, {"quantity": "desorption energy of the by-product, which includes the surface's relaxation afterwards, with no barrier searched for", "eV": {"r²SCAN+rVV10": 0.75, "HSE06-D3(BJ)": 0.86, "optB88-vdW": 0.95, "rev-vdW-DF2": 0.69, "ωB97M-V": 0.89}, "agreement": "The slab's 5 methods with dispersion agree on the sign, and span 0.26 eV, or 35% of r²SCAN+rVV10's value."}], "states": [{"state": "the path's start", "is": "a minimum", "energy_eV": 0.23, "lengths_Å": {"H143–S106": 2.66, "H142–Si64": 3.09, "H142–H143": 0.74, "S106–Si64": 2.16}}, {"state": "the saddle", "is": "a saddle", "energy_eV": 2.15, "lengths_Å": {"H143–S106": 1.69, "H142–Si64": 1.73, "H142–H143": 0.97, "S106–Si64": 2.69}, "angles_deg": {"H142–H143–S106": 164, "Si64–S106–H143": 44, "H143–H142–Si64": 83, "S106–Si64–H142": 70}, "imaginary_wavenumber_per_cm": 963, "bonded_neighbours_Å": {"Si64": "N65 1.68, N43 1.69, N55 1.72, H142 1.73, H143 1.87, S106 2.69", "S106": "H143 1.69, C107 1.76, Si64 2.69", "H142": "H143 0.97, Si64 1.73", "H143": "H142 0.97, S106 1.69, Si64 1.87"}, "bader_charges_e": {"Si64": 3.09, "S106": -0.37, "H142": -0.47, "H143": 0.18}, "gap_eV": {"r²SCAN+rVV10": 3.48, "HSE06-D3(BJ)": 4.21}, "dipole_e_Å": -0.01}, {"state": "the path's end", "is": "a minimum", "energy_eV": 0.3, "lengths_Å": {"H143–S106": 1.35, "H142–Si64": 1.48, "H142–H143": 2.65, "S106–Si64": 3.56}, "bonded_neighbours_Å": {"Si64": "H142 1.48, N65 1.69, N43 1.69, N55 1.72", "S106": "H143 1.35, C107 1.76", "H142": "Si64 1.48", "H143": "S106 1.35"}, "bader_charges_e": {"Si64": 3.14, "S106": 0.09, "H142": -0.72, "H143": -0.01}, "gap_eV": {"r²SCAN+rVV10": 3.49, "HSE06-D3(BJ)": 4.4}, "dipole_e_Å": 0.03}, {"state": "the surface after the step", "is": "a minimum", "lengths_Å": {"H142–Si64": 1.48}, "bonded_neighbours_Å": {"Si64": "H142 1.48, N65 1.69, N43 1.70, N55 1.72", "H142": "Si64 1.48"}, "bader_charges_e": {"Si64": 3.14, "H142": -0.72}, "gap_eV": {"r²SCAN+rVV10": 3.51, "HSE06-D3(BJ)": 4.46}, "band_edges_from_the_vacuum_eV": {"r²SCAN+rVV10": {"highest_filled": -5.26, "lowest_empty": -1.75}, "HSE06-D3(BJ)": {"highest_filled": -5.89, "lowest_empty": -1.42}}, "dipole_e_Å": 0.03}, {"state": "the leaving gas", "is": "a molecule of C₆H₆S", "lengths_Å": {"H143–S106": 1.34}, "bonded_neighbours_Å": {"S106": "H143 1.34, C107 1.76", "H143": "S106 1.34"}, "bader_charges_e": {"S106": 0.11, "H143": -0.04}, "homo_lumo_gap_eV": {"r²SCAN+rVV10": 4.36, "HSE06-D3(BJ)": 5.11}}], "vibrations_at_its_top": {"method": "r²SCAN+rVV10, harmonic, with imaginary wavenumbers written as negative", "moving_atoms": "C6H7SSi", "zero_point_energy_less_the_reactants_eV": 0.08, "wavenumbers_per_cm": [3182, 3171, 3166, 3160, 3149, 1903, 1611, 1602, 1499, 1463, 1379, 1358, 1327, 1197, 1187, 1173, 1102, 1094, 1047, 1015, 998, 985, 928, 920, 855, 750, 718, 712, 709, 628, 617, 584, 480, 426, 417, 403, 312, 234, 165, 108, 95, 58, 53, 42, -939]}, "positions_Å": {"the saddle": "N43 7.04 7.58 11.07; N55 8.94 8.84 12.24; Si64 7.90 7.50 12.52; N65 8.79 6.07 12.58; S106 7.59 8.42 15.03; C107 8.57 7.26 15.92; C108 8.18 5.92 16.05; C109 8.95 5.04 16.80; C110 10.11 5.47 17.42; C111 10.50 6.80 17.29; C112 9.75 7.69 16.55; H113 7.27 5.57 15.59; H114 8.63 4.01 16.90; H115 10.71 4.78 18.00; H116 11.41 7.15 17.78; H117 10.05 8.73 16.44; H142 6.54 6.75 13.28; H143 6.80 7.31 14.03", "the surface after the step": "N43 7.03 7.59 11.08; N55 8.95 8.86 12.34; Si64 7.90 7.52 12.53; N65 8.74 6.05 12.53; H142 7.07 7.58 13.76"}}], "rates": {"about": "Rates are by transition-state theory, from each named method's energies on r²SCAN+rVV10's structures, with a value for each temperature. The spread is the range of the methods' logarithms. rev-vdW-DF2 and optB88-vdW are close kin, so their agreement shows little. Gases are ideal, with their translation, rigid rotation, symmetry number and spin. Calculated vibrations are r²SCAN+rVV10's harmonic ones, of the whole molecule and of the surface's light atoms that it engages. A small imaginary one counts as real, and any under 50 cm⁻¹ is raised to that. Every site is taken to cover 0.2 nm², to match the calculated one, to ignore its neighbours and to trap each molecule that strikes it while it's empty. Desorption follows from that by detailed balance. “At once” marks a constant over kT/h, about 10¹³ s⁻¹, where this theory fails and no spread is given. A reaction's rate is how fast an unreacted site is converted for good, if that were its only reaction. A layer's group that leaves as a molecule counts as lost only once it's in the gas. The rate includes the wait for a molecule, so it can't exceed the collisions, and methods that all reach that limit may still differ on the barrier. Tunnelling, other conformers and a weakly bound molecule's free gliding are left out, so the spread isn't the whole error. These are single steps on an ideal face, and not rates of growth.", "celsius": [150, 250, 350, 450], "gas_pressure_Pa": 10, "log10_collisions_with_a_site_per_second": [5.3, 5.2, 5.2, 5.1], "the_whole_molecule": {"vibrations": "calculated", "entropy_of_adsorption_J_per_mol_K_at_250_C_and_1_bar": -70, "desorption": {"log10_prefactor_per_second_at_250_C": 12.7, "arrhenius_activation_energy_eV_at_250_C": {"optB88-vdW": 0.0}, "log10_rate_constant_per_second": {"r²SCAN+rVV10": ["at once", 12.9, 12.9, 12.8], "rev-vdW-DF2": [12.9, 12.9, 12.8, 12.8], "optB88-vdW": [12.6, 12.7, 12.6, 12.6], "HSE06-D3(BJ)": [12.8, 12.8, 12.7, 12.7], "ωB97M-V": [12.7, 12.7, 12.7, 12.7], "spread": [null, 0.2, 0.3, 0.2]}}, "log10_share_of_sites_taken_if_it_did_not_react": {"r²SCAN+rVV10": [-7.7, -7.7, -7.7, -7.7], "rev-vdW-DF2": [-7.7, -7.7, -7.7, -7.6], "optB88-vdW": [-7.4, -7.4, -7.5, -7.5], "HSE06-D3(BJ)": [-7.5, -7.6, -7.6, -7.6], "ωB97M-V": [-7.4, -7.5, -7.5, -7.5], "spread": [0.3, 0.3, 0.2, 0.2]}}, "reactions": [{"equation": "C₆H₅S* + H₂ → PhSH + H*", "vibrations": "calculated", "over_its_transition_state_from_the_bound_molecule": {"log10_prefactor_per_second_at_250_C": 10.5, "arrhenius_activation_energy_eV_at_250_C": {"r²SCAN+rVV10": 2.16, "rev-vdW-DF2": 2.08, "optB88-vdW": 2.16, "HSE06-D3(BJ)": 2.23, "ωB97M-V": 2.45}, "log10_rate_constant_per_second": {"r²SCAN+rVV10": [-15.2, -10.3, -6.9, -4.5], "rev-vdW-DF2": [-14.3, -9.6, -6.3, -4.0], "optB88-vdW": [-15.2, -10.3, -7.0, -4.6], "HSE06-D3(BJ)": [-16.1, -11.0, -7.5, -5.0], "ωB97M-V": [-18.7, -13.1, -9.3, -6.6], "spread": [4.4, 3.5, 3.0, 2.6]}}, "log10_reverse_rate_constant_per_second": {"r²SCAN+rVV10": [-9.0, -5.0, -2.2, -0.3], "rev-vdW-DF2": [-8.3, -4.4, -1.8, 0.1], "optB88-vdW": [-9.2, -5.2, -2.4, -0.4], "HSE06-D3(BJ)": [-9.4, -5.3, -2.5, -0.5], "ωB97M-V": [-12.6, -7.9, -4.7, -2.4], "spread": [4.3, 3.5, 2.9, 2.5]}, "desorption_of_its_by_product": {"log10_prefactor_per_second_at_250_C": 16.8, "arrhenius_activation_energy_eV_at_250_C": {"r²SCAN+rVV10": 0.64, "rev-vdW-DF2": 0.58, "optB88-vdW": 0.84, "HSE06-D3(BJ)": 0.75, "ωB97M-V": 0.78}, "log10_rate_constant_per_second": {"r²SCAN+rVV10": [9.1, 10.6, 11.6, 12.3], "rev-vdW-DF2": [9.9, 11.2, 12.1, 12.7], "optB88-vdW": [6.8, 8.7, 10.0, 10.9], "HSE06-D3(BJ)": [7.9, 9.6, 10.7, 11.5], "ωB97M-V": [7.5, 9.3, 10.5, 11.3], "spread": [3.1, 2.5, 2.1, 1.8]}}, "log10_chance_that_a_colliding_molecule_reacts_before_it_leaves": {"r²SCAN+rVV10": [-28.2, -23.2, -19.8, -17.4], "rev-vdW-DF2": [-27.2, -22.4, -19.2, -16.8], "optB88-vdW": [-27.9, -22.9, -19.6, -17.2], "HSE06-D3(BJ)": [-28.8, -23.7, -20.3, -17.7], "ωB97M-V": [-31.4, -25.8, -22.0, -19.2], "spread": [4.2, 3.4, 2.8, 2.4]}, "log10_rate_per_site_per_second": {"r²SCAN+rVV10": [-22.9, -18.0, -14.7, -12.2], "rev-vdW-DF2": [-22.0, -17.2, -14.0, -11.7], "optB88-vdW": [-22.6, -17.7, -14.4, -12.0], "HSE06-D3(BJ)": [-23.6, -18.5, -15.1, -12.6], "ωB97M-V": [-26.1, -20.6, -16.8, -14.1], "spread": [4.1, 3.4, 2.8, 2.4]}}]}, "notes_on_the_results": {"doubts": ["The layer is crowded, in that its weakest molecule gains 0.4 eV less than a lone one in r²SCAN+rVV10. Any one molecule's loss can relieve that, so a fast loss may only thin the layer."]}, "run_times": ["r²SCAN+rVV10 relaxation, with the learned potential PET-MAD choosing the steps, 5 runs (130 to 143 atoms): 36 to 90 s each on 16 vCPUs (AMD EPYC).", "r²SCAN+rVV10 single point, with a search for lower electronic states, 8 runs (130 to 143 atoms): 66 to 82 s each on 16 vCPUs (AMD EPYC, Intel Xeon).", "r²SCAN+rVV10 relaxation of a molecule in the DFT code, with the learned potential PET-MAD choosing the steps, 2 runs (2 to 13 atoms): 15 to 30 s each on 8 vCPUs (AMD EPYC).", "r²SCAN+rVV10 single point of a molecule in the DFT code, with a search for lower electronic states, 2 runs (2 to 13 atoms): 15 to 32 s each on 8 vCPUs (AMD EPYC).", "search for the step's paths with the learned potential PET-MAD and D3(BJ) (143 atoms): 2,190 s on 32 vCPUs (AMD EPYC).", "r²SCAN+rVV10 search for saddles and their ends in the DFT code, with the learned potential PET-MAD choosing the steps (143 atoms): 578 s on 16 vCPUs (AMD EPYC).", "anneals by molecular dynamics, and relaxations with a learned potential, and not DFT (130 atoms): 33 s on one shared H100.", "rev-vdW-DF2 single point of a molecule in the DFT code, with a search for lower electronic states, 2 runs (2 to 13 atoms): 9 to 21 s each on 8 vCPUs (AMD EPYC).", "optB88-vdW single point of a molecule in the DFT code, with a search for lower electronic states, 2 runs (2 to 13 atoms): 10 to 22 s each on 8 vCPUs (AMD EPYC).", "HSE06-D3(BJ) single point of a molecule in the DFT code, with a search for lower electronic states, 2 runs (2 to 13 atoms): 16 to 27 s each on 8 vCPUs (AMD EPYC, Intel Xeon).", "ωB97M-V single point of a molecule in the DFT code, with a search for lower electronic states, 2 runs (2 to 13 atoms): 22 to 85 s each on 8 vCPUs (AMD EPYC).", "rev-vdW-DF2 single point, with a search for lower electronic states (141 atoms): 29 s on 16 vCPUs (AMD EPYC).", "optB88-vdW single point, with a search for lower electronic states (141 atoms): 42 s on 16 vCPUs (AMD EPYC).", "HSE06-D3(BJ) single point, with a search for lower electronic states (141 atoms): 14 s on one H100.", "ωB97M-V single point, with a search for lower electronic states (141 atoms): 28 s on one H100.", "rev-vdW-DF2 single points on 4 structures in the DFT code, with a search for lower electronic states (143 atoms): 396 s on 16 vCPUs (Intel Xeon).", "optB88-vdW single points on 4 structures in the DFT code, with a search for lower electronic states (143 atoms): 178 s on 16 vCPUs (AMD EPYC).", "HSE06-D3(BJ) single points on 4 structures in the DFT code, with a search for lower electronic states (143 atoms): 53 s on one H100.", "ωB97M-V single points on 4 structures in the DFT code, with a search for lower electronic states (143 atoms): 128 s on one H100.", "r²SCAN+rVV10 force constants by finite differences in the DFT code, 7 runs (130 to 143 atoms): 139 to 1,950 s each on 16 vCPUs (AMD EPYC, Intel Xeon).", "r²SCAN+rVV10 force constants by finite differences in the DFT code, 2 runs (2 to 13 atoms): 29 to 1,071 s each on 8 vCPUs (AMD EPYC, Intel Xeon)."]}